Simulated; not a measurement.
{"formula": "PbZn2F6", "space_group": "P-31m", "property": "orbital make-up of the electronic states", "method": {"name": "r²SCAN, with Löwdin's projections of the states", "program": "our DFT code", "known_error": "In our tests on 61 crystals, our DFT code and VASP agreed within 0.05 eV on a centre and 1 point on a share nine times in ten, but another choice of orbitals often changes a share by 10 to 60% of itself, and typically moves a centre by 0.1 eV, or by 0.3 for an early metal's d and 0.7 for a metal's p."}, "notes": ["Our DFT code projects the states on free atoms' orbitals, made orthogonal by Löwdin's method, and our own script averages over energy, so counts and shares are approximate.", "A shell's centre is the mean energy of the middle 80% of its filled states, over all its element's atoms, and its marks are the means around their 10% and 90% points. Its count includes its share of the bonds, so a formally empty shell has one too.", "What a shell has below the lowest energy that is counted, as in the 2s bands of N, O and F, is left out, so its count can be short.", "In our tests against measurement (in arXiv:1505.05245 and arXiv:2007.11150), r²SCAN put the d states of Zn and Cd 1.6 to 3.2 eV too high.", "Energies are from the valence-band top, and states are counted down to −12 eV, or −17 for Pb 6s and Zn 3d. A shell may have gaps between its marks, so its centre is a mean and needn't be a level. Weight in a distant band can pull a mark far out, and the centre too.", "The shares of the highest filled and the lowest empty state are means over any states that are degenerate with them. Those within 0.3 eV can differ, since a flatter band nearby can outweigh that state.", "These states are calculated without spin–orbit coupling, which would split Pb 6p.", "The remaining notes are on the crystal's structure and ground state.", "Without spin–orbit coupling, the gap in r²SCAN of a halide of Tl or Pb is typically about 10% too narrow.", "With spin–orbit coupling a gap in r²SCAN is usually too narrow, so it needn't be nearer the real one than the gap without."], "caution": "Some of these results are doubtful; see the notes after them.", "structure": {"cell": {"a": 5.344, "c": 5.24}, "sites": [["Pb", "1a", 0, 0, 0], ["Zn", "2d", "1/3", "2/3", 0.5], ["F", "6k", 0.3683, 0, 0.2871]], "relaxed_in": "r²SCAN", "starting_structure": "a calculated one from the Alexandria database"}, "values": {"filled_shells": {"Pb 6s": {"electrons_per_atom": 1.9, "centre_eV": -4.52, "lower_mark_eV": -6.8, "upper_mark_eV": -0.4}, "Pb 6p": {"electrons_per_atom": 0.6, "centre_eV": -3.59, "lower_mark_eV": -5.2, "upper_mark_eV": -1.5}, "Zn 3d": {"electrons_per_atom": 10.0, "centre_eV": -3.43, "lower_mark_eV": -5.0, "upper_mark_eV": -1.3}, "F 2p": {"electrons_per_atom": 5.7, "centre_eV": -3.18, "lower_mark_eV": -5.1, "upper_mark_eV": -1.3}}, "shares_within_0.3_eV_of_the_valence_band_top_percent": {"F 2p": 60, "Pb 6s": 25, "Zn 3d": 14, "the rest": 1}, "shares_within_0.3_eV_of_the_conduction_band_bottom_percent": {"Pb 6p": 50, "F 2p": 8, "the rest": 41}, "shares_of_the_highest_filled_state_percent": {"F 2p": 61, "Pb 6s": 26, "Zn 3d": 12}, "shares_of_the_lowest_empty_state_percent": {"Pb 6p": 51, "F 2p": 7, "the rest": 42}}, "ground_state": {"method": "r²SCAN", "program": "our DFT code", "energy_above_hull_meV_per_atom": 10, "magnetic_order": "none"}, "notes_on_the_results": {"notes": ["The rest of the states lies in shells that aren't named, such as most elements' outer s, or in no orbital, as between the atoms. At the conduction-band bottom it is so large that the named shells are a poor description. Most metals' empty p shells aren't projected on, so their neighbours' counts and shares take in part of that weight."]}, "run_times": {"this_property": ["Our DFT code, r²SCAN single point with density of states (9 atoms, 180 k-points, 1,584-point k-mesh for the density of states): 7 s on 16 vCPUs (AMD EPYC)."]}}